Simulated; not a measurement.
{"series": "Ta adatoms at a B step (with a triangular microfacet) of metals' close-packed faces", "what_changes": "the substrate's metal", "about": "These values are gathered from the members' own records, and the series may have further members that aren't given here. A pair of members is compared in the methods that have both. The methods disagree on it if two put it in opposite orders, each by more than any stated margin, and it's otherwise too close to tell if one is within that margin. Signs are counted likewise. A percentage is null where the mean size is within the margin. Agreement between methods doesn't show that they're right.", "quantities": [{"quantity": "energy at the step's foot, from the terrace, in eV", "methods_and_checks": ["Plane-wave PAW in the DFT code. Sites and paths were searched on a learned potential that was corrected to each member's first method, and were converged in every semilocal one, while any hybrid's values are single points. The steps lie only four to six rows apart, and wider terraces weren't tried. That, the slab's thinness and its k-mesh can each move a small value by a large part of itself. It is negative where the step's foot binds the adatom more strongly than the terrace does. It wasn't checked against measurements."], "members": [{"member": "Al(111)", "note": "Its own record lists a doubt, and the adatom is only metastable on the surface."}, {"member": "Ti(0001)", "note": "Its own record lists a doubt, and the adatom is only metastable on the surface."}, {"member": "Co(0001)"}, {"member": "fcc Co(111)", "note": "Its own record lists a doubt, and the adatom is only metastable on the surface."}, {"member": "Ni(111)", "note": "Its own record lists a doubt, and the adatom is only metastable on the surface."}, {"member": "Cu(111)", "note": "Its own record lists a doubt, and the adatom is only metastable on the surface."}, {"member": "Zr(0001)", "note": "Its own record lists a doubt, and the adatom is only metastable on the surface."}, {"member": "Ru(0001)", "note": "Its own record lists a doubt."}, {"member": "Rh(111)", "note": "Its own record lists a doubt, and the adatom is only metastable on the surface."}, {"member": "Hf(0001)", "note": "Its own record lists a doubt, and the adatom is only metastable on the surface."}, {"member": "Re(0001)"}, {"member": "Os(0001)"}, {"member": "Ir(111)", "note": "Its own record lists a doubt."}, {"member": "Pt(111)", "note": "Its own record lists a doubt, and the adatom is only metastable on the surface."}]}, {"quantity": "adsorption energy at the step's foot, in eV", "methods_and_checks": ["Plane-wave PAW in the DFT code. Sites and paths were searched on a learned potential that was corrected to each member's first method, and were converged in every semilocal one, while any hybrid's values are single points. The steps lie only four to six rows apart, and wider terraces weren't tried. That, the slab's thinness and its k-mesh can each move a small value by a large part of itself. An adsorption energy is from the clean slab and the free atom, and is negative where the atom binds. Against 26 measured adsorption energies of metal atoms, nearly all on metals, r²SCAN+rVV10's median error is 26% (0.53 eV; always guessing the measured median gives 15%), and it binds too strongly in 21. That misses our mark of 10%."], "members": [{"member": "Al(111)", "note": "Its own record lists a doubt, and the adatom is only metastable on the surface."}, {"member": "Ti(0001)", "note": "Its own record lists a doubt, and the adatom is only metastable on the surface."}, {"member": "Co(0001)"}, {"member": "fcc Co(111)", "note": "Its own record lists a doubt, and the adatom is only metastable on the surface."}, {"member": "Ni(111)", "note": "Its own record lists a doubt, and the adatom is only metastable on the surface."}, {"member": "Cu(111)", "note": "Its own record lists a doubt, and the adatom is only metastable on the surface."}, {"member": "Zr(0001)", "note": "Its own record lists a doubt, and the adatom is only metastable on the surface."}, {"member": "Ru(0001)", "note": "Its own record lists a doubt."}, {"member": "Rh(111)", "note": "Its own record lists a doubt, and the adatom is only metastable on the surface."}, {"member": "Pd(111)", "note": "Its own record lists a doubt, and the adatom is only metastable on the surface."}, {"member": "Hf(0001)", "note": "Its own record lists a doubt, and the adatom is only metastable on the surface."}, {"member": "Re(0001)"}, {"member": "Os(0001)"}, {"member": "Ir(111)", "note": "Its own record lists a doubt."}, {"member": "Pt(111)", "note": "Its own record lists a doubt, and the adatom is only metastable on the surface."}], "agreement": {"margin": 0.02, "all methods": {"on_each_member's_sign": {"agree": 15, "disagree": 0}, "on_each_pair's_order": {"agree": 101, "disagree": 4}}}}, {"quantity": "barrier for hopping along the step's foot, in eV", "methods_and_checks": ["Plane-wave PAW in the DFT code. Sites and paths were searched on a learned potential that was corrected to each member's first method, and were converged in every semilocal one, while any hybrid's values are single points. The steps lie only four to six rows apart, and wider terraces weren't tried. That, the slab's thinness and its k-mesh can each move a small value by a large part of itself. A barrier for hopping is the highest saddle on the lowest route that was found from the adatom's lowest site to a copy of it, less that site's energy. Against 5 measured barriers along steps, r²SCAN+rVV10's median error is 35% (0.27 eV), and against 10 measured Ehrlich–Schwoebel barriers it is 0.15 eV (120% of their mean size), with 0.68 eV the worst. PBEsol's are 39% and 136%, and RPBE's 30% and 98%. Always guessing the median measured value would err by 18% and 0.05 eV (44%), so both miss our marks. It was noticed afterwards that one measured descent probably counts from a trap at the step's brink. Counted so, r²SCAN+rVV10's median error falls to 0.10 eV (85%), which still misses. Real steps have kinks, at which descent can be easier."], "members": [{"member": "Ti(0001)", "note": "Its own record lists a doubt, and the adatom is only metastable on the surface."}, {"member": "Co(0001)"}, {"member": "fcc Co(111)", "note": "Its own record lists a doubt, and the adatom is only metastable on the surface."}, {"member": "Ni(111)", "note": "Its own record lists a doubt, and the adatom is only metastable on the surface."}, {"member": "Cu(111)", "note": "Its own record lists a doubt, and the adatom is only metastable on the surface."}, {"member": "Ru(0001)", "note": "Its own record lists a doubt."}, {"member": "Pd(111)", "note": "Its own record lists a doubt, and the adatom is only metastable on the surface."}, {"member": "Hf(0001)", "note": "Its own record lists a doubt, and the adatom is only metastable on the surface."}, {"member": "Re(0001)"}, {"member": "Os(0001)"}, {"member": "Ir(111)", "note": "Its own record lists a doubt."}, {"member": "Pt(111)", "note": "Its own record lists a doubt, and the adatom is only metastable on the surface."}]}, {"quantity": "Ehrlich–Schwoebel barrier, by a hop, in eV"}, {"quantity": "Ehrlich–Schwoebel barrier, by exchange, in eV"}]}